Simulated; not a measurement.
{"formula": "CuInCr4S8", "space_group": "F-43m", "property": "surface energy and band edges", "of": {"face": "(3 1 1)", "terminations": ["2 S (out of 3 S), with S at 0.18 Å beneath it as cut", "S (out of 3 S), with Cr at 0.70 Å beneath it as cut"]}, "method": {"name": "r²SCAN on a slab", "program": "dft"}, "notes": ["The cut shares one plane's atoms unevenly between the two sides, and a face that ends in a whole plane can have very different values.", "The cut breaks 9.5 Cr–S (2.39 to 2.44 Å), 2.4 Cu–S (2.31 Å) and 1.2 In–S (2.44 Å) bonds per nm², for the two new faces together.", "The slab's two sides differ, so its energy and stress are their means, and any pair of numbers is in the order of the terminations.", "The slab is bare and stoichiometric. A learned potential (PET-OMat) chose its cut.", "The remaining notes are on the crystal's structure and ground state.", "r²SCAN can choose the wrong magnetic order, or give one to a crystal that really has none."], "caution": "Some of these results are doubtful; see the notes after them.", "structure": {"cell": {"a": 10.073}, "sites": [["Cu", "4a", 0, 0, 0], ["In", "4c", 0.25, 0.25, 0.25], ["Cr", "16e", 0.6304, 0.6304, 0.6304], ["S", "16e", 0.3897, 0.3897, 0.3897], ["S", "16e", 0.8676, 0.8676, 0.8676]], "relaxed_in": "r²SCAN", "starting_structure": "a calculated one from the Materials Cloud three-dimensional crystals database, as copied in the data set Massive Atomic Diversity", "slab": {"atoms": 168, "thickness_A": 18.2, "surface_cell": {"a": 12.32, "b": 14.23, "gamma": 106.6}}}, "values": {"mean_surface_energy_J_per_m2": null, "ionisation_energy_eV": null, "electron_affinity_eV": null}, "ground_state": {"method": "r²SCAN", "program": "dft", "energy_above_hull_meV_per_atom": 0, "magnetic_order": "antiferromagnetic"}, "notes_on_the_results": {"notes": ["As cut, the slab has an electric field inside, from a polar cut or from charge that passes between its sides, and it wasn't relaxed. Another termination of this face needn't have one. Such a field tilts a slab's levels, and makes its energy depend on its thickness. So its figures are unreliable, and none is given as a value.", "The remaining notes are on the crystal's structure and ground state.", "In its magnetic order, a distortion strains the crystal by up to 0.3% and shifts atoms by up to 0.01 Å, which is averaged out in the structure that is given.", "Without a U, the gap in r²SCAN of a compound with moments on an open d shell can be several times too narrow."], "on_the_method": {"known_error": "None applies, since it gives no value."}}, "run_times": {"this_property": ["The learned potential PET-OMat, first guess at the structure, which DFT may not use (28 atoms): 8 s on 4 vCPUs (Intel Xeon).", "The learned potential PET-OMat, screening and relaxations of candidate slabs, 7 runs: from 12 s (at most 96 atoms) to 2.7 min (at most 200 atoms, 2 faces) on 16 vCPUs (Intel Xeon), summing to 11 min.", "r²SCAN single point, 20 runs (spin-polarised): from 24 s (28 atoms, 60 k-points) to 9.0 min (168 atoms, 6 k-points, cell with vacuum) on 16 vCPUs (AMD EPYC), summing to 61 min.", "r²SCAN single point, 4 runs (28 atoms, spin-polarised): from 23 s (3×3×3 k-mesh) to 42 s (32 k-points) on 4 vCPUs (AMD EPYC), summing to 2.3 min.", "r²SCAN single point, 4 runs (spin-polarised, cell with vacuum): from 17 min (168 atoms, 20 k-points) to 56 min (140 atoms, 30 k-points) on 32 vCPUs (Intel Xeon), summing to 2.2 h.", "r²SCAN relaxation in a fixed cell, 4 runs (spin-polarised, cell with vacuum, 5 steps): from 73 s (56 atoms, 6 k-points) to 5.1 min (168 atoms, 4 k-points) on 16 vCPUs (AMD EPYC), summing to 13 min.", "r²SCAN single point with band energies, 2 runs (bands at 14 k-points, spin-polarised, cell with vacuum): 4.9 min (84 atoms, 12 k-points) and 18 min (168 atoms, 6 k-points) on 16 vCPUs (AMD EPYC).", "r²SCAN single point with band energies (28 atoms, 18 k-points, bands at 1 k-point, spin-polarised): 23 s on 4 vCPUs (AMD EPYC).", "HSE06 single point with band energies (28 atoms, 18 k-points, bands at 1 k-point, spin-polarised): 73 s on 16 vCPUs (AMD EPYC).", "HSE06 single point (56 atoms, 6 k-points, spin-polarised, cell with vacuum): 63 min on 32 vCPUs (AMD EPYC).", "HSE06 single point, out of memory (112 atoms, 4 k-points, spin-polarised, cell with vacuum): 26 s on 16 vCPUs (AMD EPYC).", "Together these used 133 vCPU-hours.", "These runs were for 7 cuts of its faces together."]}}